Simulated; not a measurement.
{"property": "capture of carriers at a defect's level", "host": "silicon", "formula": "Si", "space_group": "Fd-3m", "defect": "Sb on a site of Si next to Te on a site of Si", "symbol": "Sb_Si–Te_Si", "level": "(+2/+1)", "series": ["Capture at the levels of Sb_Si–Te_Si in silicon", "Capture at the (+2/+1) level of Sb_Si in silicon, alone and with a neighbouring defect", "Capture at the (+2/+1) level of Te_Si in silicon, alone and with a neighbouring defect"], "method": "Every value is calculated by DFT, and not measured, in our plane-wave PAW DFT code. Each is under its method's name: the screened hybrid HSE06; DD-r²SCAN, which is r²SCAN with a share of 1/ε∞ = 0.089 of unscreened exact exchange; the middle-range hybrid HISS; or plain r²SCAN, whose gap is too narrow. The cell has 216 sites, on r²SCAN's lattice, with a shifted 2×2×2 k-mesh and smooth cutoffs centred on 300 eV (HSE06, DD-r²SCAN, HISS and r²SCAN). Each charge's start came from a search of many sites, shapes and spins in r²SCAN and HSE06, on an earlier build. HSE06 relaxed those starts. To find two states that a downhill path joins, one charge's structure is then given the other charge and relaxed. Each method relaxed both states at those spins, and followed each along the line through the minima, with closed shells kept unpolarised. Lower electronic states were searched for at both minima's structures, and not at the other points. The points take a looser SCF tolerance than the default, which moved a test's energy by under 0.2 meV. Where the carrier leaves its orbital on the defect, the difference of the two curves is extended as a straight line. Levels have Kumagai and Oba's correction (Phys. Rev. B 89, 195205), and count from that method's own band edges. Cross-sections follow Alkauskas, Yan and Van de Walle (Phys. Rev. B 90, 075202), on each method's anharmonic curves. All take HSE06's electron–phonon coupling with the bands within 26 meV of the edge, uncorrected for the cell's charge, and a point charge's Sommerfeld factor at HSE06's harmonic mean mass. That analysis is by our own code. There is no spin–orbit coupling, dispersion term, vibrational entropy or narrowing of the gap by vibrations.", "lab_check": {"result": "This kind missed most of the marks that were set before it was compared with measurements. Only its levels passed. The figures are HSE06's, mostly for Si, Ge and GaN, and no gate oxide or silicon nitride was checked.", "levels": "Passed in HSE06 and DD-r²SCAN, and missed in the other two. 55 of 57 were found, and missed by 0.13 eV on average (10% of the gap), and by up to 0.67. DD-r²SCAN's missed by 0.13, HISS's by 0.18 and r²SCAN's by 0.28. Differences within a host missed by 0.14 eV, which is 90% of their mean size, though those over 0.2 eV had the right sign in 93% of pairs. The only three in oxides (Ga₂O₃ and ZnO) were all about 0.4 eV too shallow (34 to 71% of their depth). HSE06's gaps of GaN and AlN are 8% too narrow, and the other hybrids' 5 to 16% too wide. Oxides' gaps may be further off.", "relaxation_energies": "Missed. 20 were too large by 0.17 eV on average (53% of the measured mean), as an offset and not a factor, and the other hybrids' were larger still. In GaN about 0.07 eV of that comes from how the measured ones are defined. Changes within a host were good to 28%, and those over 0.1 eV had the right sign in 96% of pairs. Ten phonon energies were 37% too low, largely as they leave out the ions beyond the cell.", "light": "Missed. All 16 energies were too low, by 0.45 eV on average (17%; DD-r²SCAN's missed by 12% and HISS's by 11%) and by up to 1.3 in ZnO, though changes over 0.2 eV within a host all had the right sign. Ten widths in GaN were within 11% on average, but their order was unreliable.", "cross_sections": "Missed badly. 30 of 44 got a value. The 16 that release under three times their relaxation energy were off by a median factor of 10, and by up to 10⁵. The other 14 were off by a median factor of about 6,000, and by up to 10¹⁰ or more, nearly all too low, as were all 7 at attractive centres.", "barriers": "Missed. The cross-sections' own had a value for only 11, which missed by 0.02 eV on average, or as much as their size. Of the 16 classical barriers on the curves, 8 were under 0.1 eV, and the rest were 0.12 to 2.3 eV. So a high barrier or a small cross-section here doesn't show that the real capture is slow."}, "known_error": "A random sample, of 69 levels of 25 defects, was repeated in HSE06 in a cell about twice as large, at one k-point. In gaps over 2 eV the levels moved by 0.3% of the gap on average, the relaxation energies by 1.5% of their mean and the barriers by 5% of theirs. In narrower gaps those were 1.3%, 7% and 27%, the last mostly in a few cases. Cross-sections typically moved under twofold, but at worst by over 10⁵ (in Ge). By the later, fuller set of those repeats, about one in nine distances between the minima, and one in seven Huang–Rhys factors, moved by 10% or more. Searching 26 crossings in all coordinates changed their barriers by about 20% of their mean, and lowered 5 by over 0.1 eV. In a small cell, VASP's HSE06 repeated 172 sums of the two relaxation energies to 0.3% of their mean in the wider gaps, and to 0.5% in the narrower. In one more it ended in another electronic state, and was 55% higher. A barrier that rests on an extended curve is rough. Searching 61 defects again, with three times the random moves, found a lower state at 7 of their 183 stable charges (4%).", "definitions": "Q is the mass-weighted distance along the straight line from the higher charge's minimum (x = 0) to the lower's (x = 1). A charge's relaxation energy is its energy at the other's structure above its own minimum. Its phonon energy is from the cell's curvature along Q about that minimum, and its Huang–Rhys factor counts the phonons in its relaxation. A barrier on the curves is the least classical energy at which the two states meet, with the carrier at its band's edge. Tunnelling or a crossing off the line can make a real activation energy far lower, and a repulsive centre's field adds to it. Marcus's is (released − λ)²/4λ, for the mean relaxation energy λ, where the two are within twofold. A capture is inverted if it releases more than the final charge's relaxation energy. Light's energies are vertical ones, between the level and that band's edge. They're given where they lie in the gap and both charges keep the carrier on the defect, and don't show that it glows. A width is at half height, for a Gaussian. It takes one vibration along the line for all those in the cell, and so is narrower than they would give wherever soft and stiff ones both take part. A cross-section is for direct capture by many phonons alone, into one final structure, and is the coefficient over √(3kT/m), with the density-of-states mass. It leaves out capture through excited or hydrogen-like states, other vibrations, Auger capture and light, so a real one can be far larger. The carrier is taken to be in its band, though many oxides trap holes by themselves. A host's atom between the sites, with an empty site beside it, has sometimes just swung aside by about 1 Å, with its bonds whole. A small v is a vacancy.", "notes_with_values_in_HSE06_unless_they_name_another_method": ["Some of these results are doubtful; see the notes after them."], "band_gap_eV": {"HSE06": 1.14, "DD-r²SCAN": 1.15, "HISS": 1.42, "r²SCAN": 0.77}, "level_above_valence_band_eV": {"HSE06": 0.24, "DD-r²SCAN": 0.28, "HISS": 0.46, "r²SCAN": 0.08}, "distance_between_the_minima_u½Å": {"HSE06": 12.97, "DD-r²SCAN": 12.21, "HISS": 11.77, "r²SCAN": 12.29}, "longest_move_of_an_atom_Å": {"HSE06": 0.9, "DD-r²SCAN": 0.85, "HISS": 0.84, "r²SCAN": 0.86}, "states": [{"charge": 2, "net_spin_μB": 1, "structure_in_HSE06": "One Sb lies 0.57 Å from a 4-fold site of Si, with 3 Si at 2.51 Å and 1 Te at 3.06 Å. One Te lies on a 4-fold site of Si, with 3 Si at 2.58 Å and 1 Sb at 3.06 Å. Those two atoms are 3.06 Å apart.", "relaxation_is_a_rough_one_from_an_extended_curve_in": "r²SCAN", "relaxation_energy_eV": {"HSE06": 0.54, "DD-r²SCAN": 0.53, "HISS": 0.61, "r²SCAN": 0.48}, "phonon_energy_meV": {"HSE06": 8, "DD-r²SCAN": 8, "HISS": 8, "r²SCAN": 8}, "Huang_Rhys_factor": {"HSE06": 65.0, "DD-r²SCAN": 65.0, "HISS": 72.0, "r²SCAN": 59.0}}, {"charge": 1, "net_spin_μB": 0, "structure_in_HSE06": "One Sb lies on a 4-fold site of Si, with 3 Si at 2.55 Å and 1 Te at 3.30 Å. One Te lies between the sites, with 6 Si at 2.54 to 3.17 Å and 1 Sb at 3.30 Å. A 4-fold site of Si is empty, 2.23 Å from the Sb and 1.07 Å from the Te. Those two atoms are 3.30 Å apart.", "relaxation_energy_eV": {"HSE06": 0.31, "DD-r²SCAN": 0.26, "HISS": 0.35, "r²SCAN": 0.2}, "phonon_energy_meV": {"HSE06": 10, "DD-r²SCAN": 10, "HISS": 10, "r²SCAN": 10}, "Huang_Rhys_factor": {"HSE06": 30.0, "DD-r²SCAN": 26.0, "HISS": 33.0, "r²SCAN": 20.0}}], "electron_capture": {"reaction": "Sb_Si–Te_Si(+2) + e⁻ → Sb_Si–Te_Si(+1)", "centre": "attractive", "energy_released_eV": {"HSE06": 0.9, "DD-r²SCAN": 0.87, "HISS": 0.96, "r²SCAN": 0.69}, "barrier_on_the_curves_eV": {"HSE06": "not found, as the level stops moving", "DD-r²SCAN": "not found, as the level stops moving", "HISS": "not found, as the level stops moving", "r²SCAN": "not found, as the level stops moving"}, "Marcus's_barrier_eV": {"HSE06": 0.13, "HISS": 0.12}, "emitted_light_eV": {"HSE06": 0.59, "DD-r²SCAN": 0.6, "HISS": 0.61, "r²SCAN": 0.49}, "no_cross_section": "The curves give none."}, "hole_capture": {"reaction": "Sb_Si–Te_Si(+1) + h⁺ → Sb_Si–Te_Si(+2)", "centre": "repulsive", "energy_released_eV": {"HSE06": 0.24, "DD-r²SCAN": 0.28, "HISS": 0.46, "r²SCAN": 0.08}, "barrier_on_the_curves_eV": {"HSE06": 0.09, "DD-r²SCAN": 0.06, "HISS": 0.02, "r²SCAN": 0.14}, "Marcus's_barrier_eV": {"HSE06": 0.02, "HISS": 0.0}, "absorbed_light_that_frees_the_carrier_eV": {"HSE06": 0.55, "DD-r²SCAN": 0.54, "HISS": 0.81, "r²SCAN": 0.28}, "doubts_on_the_cross_section": "In DD-r²SCAN and HISS the curves cross close to the minimum at which the coupling was taken, where a coupling that is linear in the move vanishes, so the cross-section may be off tenfold or more, mostly by being too small.", "direct_multiphonon_cross_section_at_300_K_cm²": {"HSE06": 5.6e-17, "DD-r²SCAN": 1.1e-16, "HISS": 1.4e-16, "r²SCAN": 1.9e-17}, "its_range_among_the_hybrids_in_decades": 0.4, "in_HSE06": {"coupling_eV_per_u½Å": 0.021, "coupling_taken_at": "Sb_Si–Te_Si(+1)", "Sommerfeld_factor_at_300_K": 0.042, "coefficient_at_300_K_cm³_per_s": 8.7e-10, "cross_section_cm²": {"150 K": 1.2e-18, "450 K": 2e-16}, "its_activation_energy_near_300_K_eV": 0.1}}, "agreement_between_methods": {"the_level_lies": {"in the gap's lower half": "HSE06, DD-r²SCAN, HISS and r²SCAN"}, "the_electron's_capture_is": {"inverted": "HSE06, DD-r²SCAN, HISS and r²SCAN"}, "the_hole's_capture_is": {"not inverted": "HSE06, DD-r²SCAN, HISS and r²SCAN"}, "range_of_λ_among_the_hybrids_as_percent_of_its_mean": 19}, "atoms_in_HSE06": {"orbital_that_takes_the_carrier": "By Löwdin's projections at x = 0.5 and one k-point, which can make like atoms differ, it has 38% on Sb1 (mostly p) and 19% on Te1 (mostly p), and 7% on the half of the atoms that is furthest from the defect.", "bonds_and_near_distances_that_change_most_Å_from_+2_to_+1": ["Sb1–Te1 3.058 → 3.301", "Si6–Te1 2.583 → 2.540", "Si5–Te1 2.582 → 2.540", "Si4–Te1 2.582 → 2.540", "Si1–Sb1 2.515 → 2.546", "Si2–Sb1 2.515 → 2.546"], "columns": "atom | place at x = 0, in Å from the defect's middle | move to x = 1, in Å | moments at x = 0 and 1, in μB", "nearest_atoms": ["Sb1 | 0.88 -0.88 -0.88 | -0.38 0.38 0.38 | 0.37 0.00", "Te1 | -0.88 0.88 0.88 | -0.52 0.52 0.52 | 0.12 0.00", "Si1 | 2.09 0.96 -2.09 | -0.06 -0.13 0.06 | 0.02 0.00", "Si2 | -0.96 -2.09 -2.09 | 0.13 0.06 0.06 | 0.02 0.00", "Si3 | 2.09 -2.09 0.96 | -0.06 0.06 -0.13 | 0.02 0.00", "Si4 | 0.68 2.34 2.34 | 0.09 0.00 0.00 | 0.02 0.00", "Si5 | -2.34 -0.68 2.34 | 0.00 -0.09 0.00 | 0.02 0.00", "Si6 | -2.34 2.34 -0.68 | 0.00 0.00 -0.09 | 0.02 0.00"]}, "curves_in_HSE06": {"columns": "x | Q in u½Å | the cell's energy in eV above its own minimum, of Sb_Si–Te_Si(+2) | of Sb_Si–Te_Si(+1). Brackets mark a point that the curve leaves out, as one charge's electrons are changing their state there or before it, and a dash one that wasn't obtained.", "points": ["-1.07 | -13.89 | 2.571 | (2.332)", "-0.80 | -10.37 | 1.398 | (1.304)", "-0.55 | -7.18 | 0.627 | 0.686", "-0.33 | -4.30 | 0.202 | 0.386", "0.00 | 0.00 | 0.000 | 0.307", "0.12 | 1.62 | 0.019 | 0.339", "0.25 | 3.24 | 0.062 | 0.362", "0.38 | 4.86 | 0.116 | 0.346", "0.50 | 6.49 | 0.173 | 0.286", "0.62 | 8.11 | 0.236 | 0.198", "0.75 | 9.73 | 0.312 | 0.104", "0.88 | 11.35 | 0.410 | 0.030", "1.00 | 12.97 | 0.536 | 0.000", "1.28 | 16.59 | (0.899) | 0.211", "1.46 | 18.90 | – | 0.627", "1.66 | 21.52 | – | 1.410", "1.87 | 24.28 | – | 2.591"]}, "host_crystal": {"primitive_cell_Å": ["0.0000 2.7221 -2.7221", "-2.7221 -2.7221 0.0000", "0.0000 2.7221 2.7221"], "supercell_matrix": [[-3, -6, -3], [-3, 0, 3], [-3, 0, -3]], "nearest_image_Å": 16.3, "means_over_directions_in_HSE06": {"optical_permittivity": 11.22, "static_permittivity": 11.2}, "masses_of_one_band_and_valley_in_HSE06": {"electron": {"density_of_states": 0.32, "harmonic_mean": 0.26}, "hole": {"density_of_states": 0.57, "harmonic_mean": 0.22}}}, "notes_on_the_results": {"notes_with_values_in_HSE06_unless_they_name_another_method": ["In Sb_Si–Te_Si(+1), Te has left its site.", "In the search for starts this pair at +2 lay above its separated parts at every Fermi level, so there it isn't bound, and would last only while they can't move.", "In HSE06, DD-r²SCAN, HISS and r²SCAN the level stops moving along the line before it reaches the conduction band. An excited state, which an extended curve may follow, or other motions could still take it there, so this doesn't show that electrons are captured slowly.", "In HSE06, DD-r²SCAN, HISS and r²SCAN an atom moves by over 0.6 Å, so one straight vibration describes the change only roughly."]}, "run_times": ["HSE06 relaxation and search for lower electronic states in our DFT code, 3 runs (216 atoms): 27 to 47 s each on one H100.", "HSE06 in our DFT code: both charges' relaxations, the points of both curves, and the searches for lower electronic states (216 atoms): 328 s on one H100.", "HSE06 relaxation of the perfect supercell, and band edges in the primitive cell, in our DFT code (216 atoms): 23 s on one H200.", "HSE06 electron–phonon couplings with the band edges in our DFT code (216 atoms): 86 s on one H100.", "DD-r²SCAN in our DFT code: both charges' relaxations, the points of both curves, and the searches for lower electronic states (216 atoms): 460 s on one H100.", "DD-r²SCAN relaxation of the perfect supercell, and band edges in the primitive cell, in our DFT code (216 atoms): 19 s on one H200.", "HISS in our DFT code: both charges' relaxations, the points of both curves, and the searches for lower electronic states (216 atoms): 351 s on one H100.", "HISS relaxation of the perfect supercell, and band edges in the primitive cell, in our DFT code (216 atoms): 29 s on one H100.", "r²SCAN in our DFT code: both charges' relaxations, the points of both curves, and the searches for lower electronic states (216 atoms): 2,942 s on 32 vCPUs (AMD EPYC 9755).", "r²SCAN relaxation of the perfect supercell, and band edges in the primitive cell, in our DFT code (216 atoms): 36 s on 32 vCPUs (AMD EPYC)."]}